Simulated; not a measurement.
{"formula": "Hf3TiO8", "space_group": "I-42m", "property": "point defect", "of": {"defect": "Hf on Ti's site"}, "method": {"name": "HSE06 supercell at one k-point, with the atoms held where r²SCAN left them after a search in PBEsol, and corrected for its size", "program": "VASP 6.6.1, with our DFT code for the band gap and the permittivities, and pydefect 0.10.1 for the correction", "known_error": "This sort of defect wasn't checked systematically, but donors' levels deeper than 0.1 eV were 0.3 eV from measured ones on average, and anion vacancies' 0.5 eV."}, "notes": ["Charges from +4 to −2 were calculated, in a supercell of 60 atoms whose images lie 9.5 Å apart. There, at one mean-value k-point, away from Γ, VASP relaxed 19 defect structures with PBEsol, and then, with r²SCAN, the best at each charge that the defect held. A relaxation stops, often at its first step in the second functional, once it is predicted to gain under 4 meV more in the first or 8 meV in the second, and that gain is counted. One that runs out of steps may have up to 50 meV left. The size correction (after Kumagai and Oba) uses a static permittivity of 17 to 56 by axis.", "VASP then ran HSE06 on three of the defect's structures and on the perfect cell, with the atoms held. Those are the states that were stable in r²SCAN or might become so, and the hybrid hasn't tested any other charge. The valence-band top is the perfect cell's highest level, moved by r²SCAN's step from its k-point to the true top, and the gap of 5.2 eV is HSE06's by our DFT code. These values leave out spin–orbit coupling, which hardly changes the ground state's gap.", "Where Hf has a partly filled d or f shell, its levels are less sure, since its structures and spins are r²SCAN's, and a hybrid too can misplace such a shell.", "An electron that might trap itself beside it wasn't sought. This Hf has no valence electron left to give once the defect's charge is 0, so at +2 the further holes are on the host's atoms, some of which may have formed a new bond. Only the nearest neighbours are listed, so longer bonds may be left out.", "The remaining notes are on the crystal's structure and ground state.", "In a wide-gap oxide of Ti, V, Nb, Ta, Mo or W, the gap in r²SCAN is typically 0 to 15% below the measured edge of absorption, by our tests."], "caution": "Some of these results are doubtful; see the notes after them.", "structure": {"cell": {"a": 5.012, "c": 10.408}, "sites": [["Hf", "2a", 0, 0, 0], ["Hf", "4d", 0, 0.5, 0.25], ["Ti", "2b", 0, 0, 0.5], ["O", "8i", 0.208, 0.208, 0.1572], ["O", "8i", 0.2238, 0.2238, 0.4084]], "relaxed_in": "r²SCAN", "starting_structure": "an ordered model of a disordered alloy, made by putting other elements into a structure from the Materials Project or the Crystallography Open Database and relaxing it with the learned potential PET-OMat"}, "values": {"host_band_gap_eV": 5.16, "stable_charges": [2, 0], "transition_levels": [{"charges": "+2/0", "above_valence_band_eV": 0.82, "below_conduction_band_eV": 4.34}]}, "ground_state": {"method": "r²SCAN", "program": "our DFT code", "energy_above_hull_meV_per_atom": 35, "magnetic_order": "none"}, "repeats": [{"of": "the study of a defect in HSE06", "report": ["Our DFT code repeated one HSE06 run for each charge that counts, on the structure that was picked from VASP's runs, with its own PAW files. Counting from the valence-band top, it has (+2/0) at 0.82 eV (0.82 eV). VASP's values are in brackets. The gap, the step from the supercell's k-point to the true valence-band top and the permittivity weren't repeated. Our DFT code's orbitals weren't examined, so VASP's runs decide which states count.", "VASP finds no acceptor level, and the states that our DFT code repeated give none."], "run_times": {"this_calculation": ["Our DFT code, HSE06 single point, 4 runs (60 atoms, 1 k-point): from 35 s to 95 s (spin-polarised, charged cell) on 16 vCPUs (AMD EPYC), summing to 3.4 min.", "pydefect, finite-size charge corrections, 2 runs: 2 s each on 4 vCPUs (AMD EPYC).", "Our DFT code, r²SCAN single point with band energies (12 atoms, 147 k-points, bands at 26 k-points): 18 s on 4 vCPUs (AMD EPYC).", "Together these used 56 vCPU-minutes."]}}], "notes_on_the_results": {"notes": ["As the Fermi level rises through the gap, the defect's charge goes from +2 to 0. (+2/0) lies 0.82 eV above the valence-band top and 4.34 eV below the conduction-band bottom. It takes more than one electron at once (negative U), and there the charge +1 lies 0.44 eV higher. No negative state was found to be stable in the gap.", "Counting from the valence-band top, the study from r²SCAN's energies, in the same gap, has (+2/0) at 0.66 eV.", "At a charge of 0, it has 4 O at 1.98 Å, where Ti had 4 O at 1.85 Å. At a charge of +2, it has 6 O at 1.96 to 2.35 Å, where Ti had 4 O at 1.85 Å, and lies 0.3 Å off the site, and one O atom has moved 1.3 Å off its site.", "At a charge of +2, HSE06 leaves a force of 1.0 eV/Å, net of any in the perfect cell, on an atom, so that state might gain up to some tenths of an eV by relaxing.", "In the study in r²SCAN, the last hole at a charge of +2 is bound hardly more deeply, if at all, than one that traps itself in the perfect crystal, which gains 0.51 eV with its self-interaction avoided. So it may belong or pass to the host, and that charge may not be stable. In such a compound of Ti, HSE06's gap may be too wide as well as too narrow, and the levels' depths err with it."]}, "run_times": {"this_property": ["Our DFT code, HSE06 single point with band energies (12 atoms, 75 k-points, bands at 5 k-points): 58 s on 16 vCPUs (AMD EPYC).", "Our DFT code, r²SCAN single point with band energies (12 atoms, 147 k-points, bands at 4 k-points): 11 s on 4 vCPUs (AMD EPYC).", "Our DFT code, r²SCAN DFPT Γ-point phonons, permittivity and Born charges with their ground state (12 atoms, 75 k-points, 75-point k-mesh for the density and further k-points of its own for the field's response): 20 s on 16 vCPUs (AMD EPYC).", "Our DFT code, r²SCAN DFPT Γ-point phonons with their ground state (12 atoms, 288 k-points): 49 s on 16 vCPUs (AMD EPYC).", "pydefect, finite-size charge corrections, 26 runs: 2 to 4 s each on 4 vCPUs, summing to 57 s.", "Its runs, timed or not, include those on the perfect crystal, and the semilocal search for the defect's structures."]}}